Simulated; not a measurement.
{"formula": "Ni7Rh2Cu", "space_group": "P-1", "property": "relaxed structure and formation energy", "method": {"name": "r²SCAN", "program": "dft", "known_error": "On magnetic metals in our tests, it missed measured formation enthalpies by 0.08 eV per atom and volumes by 2% on average. Its competing phases and elements may have used any of our builds. Put on one zero, their energies agreed within 0.13 meV per atom in nine of ten, but about one magnetic run in fifty ended in another state."}, "notes": ["A learned potential took the relaxation's first steps, and DFT finished it. No distortion of lower symmetry was looked for, except any that an order of spins or orbitals brings, so the crystal may be unstable against one.", "The hull is built from a list of measured and predicted phases of these elements, in the same method. Most of those were relaxed by a learned potential and then loosely by DFT, which in a few left the potential's cell as it was.", "In our tests the cohesive energies of 22 transition metals missed by 0.4 eV per atom on average, and a compound carries its elements' errors in proportion.", "The states at the Fermi level are averaged over about 0.1 eV.", "A label such as Ni1 counts that element's sites, in the structure's order.", "The formation energy is relative to ferromagnetic fcc Ni, fcc Rh and fcc Cu.", "Our list of phases has no other structure of this formula, so none was compared.", "The calculation leaves out spin–orbit coupling, which is strong on Rh, and can change or remove the moments, and with them the order and any gap.", "r²SCAN can give a metal moments that are too large, or that the real one lacks, and can choose the wrong order."], "structure": {"cell": {"a": 4.362, "b": 4.373, "c": 6.703, "alpha": 108.86, "beta": 102.5, "gamma": 99.67}, "sites": [["Ni", "1a", 0, 0, 0], ["Ni", "2i", 0.2032, 0.4015, 0.3971], ["Ni", "2i", 0.2982, 0.6014, 0.1], ["Ni", "2i", 0.4075, 0.8014, 0.8044], ["Rh", "2i", 0.1052, 0.2064, 0.7059], ["Cu", "1f", 0.5, 0, 0.5]], "relaxed_in": "r²SCAN", "before_relaxation": {"source": "a calculated one from the Alexandria database", "space_group": "P-1", "cell": {"a": 4.408, "b": 4.425, "c": 6.779, "alpha": 108.89, "beta": 102.43, "gamma": 99.73}, "sites": [["Ni", "1a", 0, 0, 0], ["Ni", "2i", 0.2024, 0.4015, 0.3973], ["Ni", "2i", 0.298, 0.6004, 0.0997], ["Ni", "2i", 0.4066, 0.8013, 0.8041], ["Rh", "2i", 0.1052, 0.206, 0.7057], ["Cu", "1f", 0.5, 0, 0.5]]}}, "values": {"formation_energy_eV_per_atom": 0.021, "energy_above_hull_meV_per_atom": 23, "cohesive_energy_eV_per_atom": 4.71, "band_gap_eV": 0.0, "states_at_fermi_level_per_eV_per_atom": 0.9, "unenhanced_sommerfeld_coefficient_mJ_per_K2_per_mol_of_atoms": 2.11, "density_g_per_cm3": 9.9, "volume_Å3_per_atom": 11.41, "magnetic_order": "ferromagnetic", "kind_of_order_is_decided_in_this_method": true, "net_moment_μB_per_formula_unit": 6.95, "dimensions_of_bonding": 3, "is_polar": false, "nearest_neighbours_Å": {"Ni–Ni": 2.49, "Ni–Rh": 2.5, "Ni–Cu": 2.51}, "neighbours": {"Ni1": "10 Ni (2 at 2.49, 2 at 2.51 and 6 at 2.53 Å) and 2 Rh at 2.51 Å [cuboctahedron]", "Ni2": "7 Ni at 2.49 to 2.58 Å, 2 Cu at 2.51 and 2.53 Å and 3 Rh (1 at 2.52, 1 at 2.56 and 1 at 2.57 Å) [cuboctahedron]", "Ni3": "8 Ni at 2.50 to 2.54 Å, 3 Rh (2 at 2.50 and 1 at 2.51 Å) and 1 Cu at 2.54 Å [cuboctahedron]", "Ni4": "9 Ni at 2.49 to 2.58 Å, 2 Rh at 2.51 and 2.54 Å and 1 Cu at 2.54 Å [cuboctahedron]", "Rh": "9 Ni at 2.50 to 2.57 Å, 2 Cu at 2.54 and 2.55 Å and 1 Rh at 2.62 Å [cuboctahedron]", "Cu": "8 Ni (2 at 2.51, 2 at 2.53 and 4 at 2.54 Å) and 4 Rh (2 at 2.54 and 2 at 2.55 Å) [cuboctahedron]"}, "lowest_mixture_of_other_formulas": [{"formula": "Ni4Rh", "space_group": "I4/m", "share_of_atoms": 0.875, "formation_energy_eV_per_atom": -0.002, "structure_is_from": "Alexandria"}, {"formula": "Cu", "share_of_atoms": 0.1}, {"formula": "Rh", "share_of_atoms": 0.025}], "energy_above_that_mixture_meV_per_atom": 23}, "run_times": {"relaxation_and_ground_state": ["The learned potential PET-OMat, first guess at the structure, which DFT may not use (10 atoms): 13 s on 4 vCPUs (AMD EPYC).", "r²SCAN single point (10 atoms, 84 k-points, spin-polarised): 25 s on 4 vCPUs (AMD EPYC).", "r²SCAN single point, 15 runs (10 atoms): from 11 s (440 k-points, light settings) to 68 s (440 k-points, spin-polarised, light settings) on 16 vCPUs, summing to 7.2 min.", "r²SCAN relaxation, 2 runs (10 atoms, 400 k-points, 5 steps): 30 s and 90 s (spin-polarised) on 16 vCPUs (Intel Xeon).", "r²SCAN single point with band energies, 3 runs (10 atoms, 840 k-points, spin-polarised): from 69 s to 1.9 min (both of those: bands at 356 k-points) on 16 vCPUs, summing to 4.9 min.", "Together these used 3.8 vCPU-hours."]}}